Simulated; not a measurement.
{"material": "amorphous Si₄₈Y₃₁La₁₃Ti₈ oxynitride with 32% N", "family": "silicate, aluminate and oxynitride glasses", "design": {"Al": 0, "Mg": 0, "Sr": 0, "La": 13, "Y": 31, "Sc": 0, "Ta": 0, "Ti": 8, "nitrogen": 32}, "nominal_atomic_percent": {"Si": 18.94, "Y": 12.23, "La": 5.13, "Ti": 3.16, "O": 41.17, "N": 19.37}, "method": "A learned potential (a NEP fitted to r²SCAN) cooled 16 melts of about 400 atoms from 3806 K at 7 K/ps in LAMMPS. Anions were kept from pairing in the melts, and any percentage of N in the name is of the anions. The densities and neighbours are the potential's, at 300 K, over the 16 that stayed amorphous. The mean coordination counts the anions around a cation, which lie within 3.2 Å of La, 2.1 Å of Si, 2.55 Å of Ti and 3 Å of Y, or 0.1 Å more for nitrogen. The neighbours are counted in the same way. The rest are means over small cells, which the potential quenched faster. r²SCAN in the DFT code relaxed the atoms without spin, in a cell whose volume the potential had set, and HSE06 was run on the result. A gap lies between a cell's highest filled and lowest empty levels at Γ, so tail and defect states count. The formation energy is from the elements' crystals and O₂ and N₂ molecules, with no correction. The quench is many orders of magnitude faster than any real melt's, and the glass has no hydrogen or pores, so a deposited film may be denser or lighter. This composition may crystallise, unmix or lose nitrogen when it is really melted.", "check_against_measurements": {"summary": "This method's density was compared with 56 measurements on bulk silicate, aluminate and oxynitride glasses, of which 23 were new after the potential's last refit. It was 4% low on average and 11% low at worst, in the only glass with Ta, and a change between two glasses was off by 3.7% (root mean square). Only one glass had Ti, and every one with nitrogen also had Mg, Sr, Sc, Y or La. The number density is the same quantity over the known mean mass, so it has the same errors. No deposited film was compared, and nor was any gap, formation energy or coordination number.", "properties": {"density": {"bar": "met", "least_change_taken_as_resolved": "8%"}, "number density": {"bar": "met", "least_change_taken_as_resolved": "8%"}}}, "density_g_per_cm3": {"mean": 4.218, "standard_error": 0.008}, "atoms_per_nm3": {"mean": 74.427, "standard_error": 0.132}, "mean_coordination": {"mean": 5.33, "standard_error": 0.013}, "formation_energy_ev_per_atom": {"mean": -2.692, "standard_error": 0.012}, "r2scan_gap_ev": {"mean": 2.516, "standard_error": 0.114}, "hse06_gap_ev": {"mean": 3.596, "standard_error": 0.114}, "each_glass_density_g_per_cm3": [4.254, 4.2, 4.213, 4.193, 4.262, 4.199, 4.199, 4.162, 4.208, 4.207, 4.275, 4.261, 4.219, 4.225, 4.247, 4.172], "neighbours": {"La": {"O": {"number": 5.372, "distance_angstrom": 2.585}, "N": {"number": 2.015, "distance_angstrom": 2.712}}, "Si": {"O": {"number": 2.12, "distance_angstrom": 1.657}, "N": {"number": 1.879, "distance_angstrom": 1.72}}, "Ti": {"O": {"number": 2.817, "distance_angstrom": 1.972}, "N": {"number": 2.079, "distance_angstrom": 1.992}}, "Y": {"O": {"number": 4.899, "distance_angstrom": 2.374}, "N": {"number": 1.738, "distance_angstrom": 2.506}}}, "small_cells": {"asked": 6, "relaxed": 6, "with_hse06": 6, "whose_relaxation_ended_early": 0, "with_crystalline_order": 0}, "run_times": ["a learned potential's quench at 7 K/ps in LAMMPS, 4 melts to a run, 4 runs (398 to 403 atoms): 3,500 to 3,698 s each on 4 vCPUs (AMD EPYC).", "a learned potential's quench of 6 small cells in LAMMPS (81 atoms): 233 s on 4 vCPUs (AMD EPYC).", "r²SCAN relaxation, 6 runs (79 to 81 atoms): 55 to 120 s each on 16 vCPUs (Intel Xeon).", "r²SCAN single point, 6 runs (79 to 81 atoms): 10 to 19 s each on 16 vCPUs (Intel Xeon).", "HSE06 single point, 6 runs (79 to 81 atoms): 22 to 34 s each on 16 vCPUs (Intel Xeon)."]}